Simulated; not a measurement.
{"formula": "CsLuF4", "space_group": "Cmcm", "property": "orbital make-up of the electronic states", "method": {"name": "r²SCAN, with Löwdin's projections of the states", "program": "our DFT code", "known_error": "In our tests on 61 crystals, our DFT code and VASP agreed within 0.05 eV on a centre and 1 point on a share nine times in ten, but another choice of orbitals often changes a share by 10 to 60% of itself, and typically moves a centre by 0.1 eV, or by 0.3 for an early metal's d and 0.7 for a metal's p."}, "notes": ["Our DFT code projects the states on free atoms' orbitals, made orthogonal by Löwdin's method, and our own script averages over energy, so counts and shares are approximate.", "A shell's centre is the mean energy of the middle 80% of its filled states, over all its element's atoms, and its marks are the means around their 10% and 90% points. Its count includes its share of the bonds, so a formally empty shell has one too.", "What a shell has below the lowest energy that is counted, as in the 2s bands of N, O and F, is left out, so its count can be short.", "Energies are from the valence-band top, and states are counted down to −12 eV, or −17 for Cs 5p. A shell may have gaps between its marks, so its centre is a mean and needn't be a level. Weight in a distant band can pull a mark far out, and the centre too.", "The shares of the highest filled and the lowest empty state are means over any states that are degenerate with them. Those within 0.3 eV can differ, since a flatter band nearby can outweigh that state.", "The empty d shell of Cs isn't projected on, so the other atoms' shares take in part of that weight.", "The d shell of Lu is wide enough to take in part of the neighbours' states, so its weight in the filled states can be too high.", "r²SCAN puts Lu's filled 4f levels too high, so their centre is too shallow, and their share of the highest filled states can be too high.", "These states are calculated without spin–orbit coupling, which would split Cs 5p and Lu 4f.", "The remaining notes are on the crystal's structure and ground state.", "r²SCAN puts Lu's filled 4f levels above fluorine's 2p band, so a fluoride's gap can be too narrow in r²SCAN. In our tests two Lu fluorides' gaps lay 1.2 to 1.3 eV under those with Y in place of Lu, against 0.2 to 0.3 in HSE06.", "The gap of a halide in r²SCAN is typically 25 to 35% too narrow, by our tests."], "caution": "Some of these results are doubtful; see the notes after them.", "values": {"filled_shells": {"Cs 5p": {"electrons_per_atom": 5.9, "centre_eV": -4.86, "lower_mark_eV": -5.1, "upper_mark_eV": -3.7}, "Lu 5d": {"electrons_per_atom": 1.0, "centre_eV": -2.74, "lower_mark_eV": -4.2, "upper_mark_eV": -1.3}, "Lu 4f": {"electrons_per_atom": 14.0, "centre_eV": -0.53, "lower_mark_eV": -1.3, "upper_mark_eV": -0.1}, "F 2p": {"electrons_per_atom": 5.6, "centre_eV": -2.0, "lower_mark_eV": -3.5, "upper_mark_eV": -0.7}}, "shares_within_0.3_eV_of_the_valence_band_top_percent": {"Lu 4f": 70, "F 2p": 29, "the rest": 1}, "shares_within_0.3_eV_of_the_conduction_band_bottom_percent": {"Lu 5d": 2, "F 2p": 1, "the rest": 97}, "shares_of_the_highest_filled_state_percent": {"Lu 4f": 63, "F 2p": 35, "the rest": 2}, "shares_of_the_lowest_empty_state_percent": {"Lu 5d": 2, "the rest": 98}}, "structure": {"cell": {"a": 4.315, "b": 14.035, "c": 8.429}, "sites": [["Cs", "4c", 0, 0.268, 0.25], ["Lu", "4a", 0, 0, 0], ["F", "4b", 0, 0.5, 0], ["F", "4c", 0, 0.0329, 0.25], ["F", "8f", 0, 0.1466, 0.5482]], "relaxed_in": "r²SCAN", "starting_structure": "a calculated one, made by putting other elements into a structure from the Materials Project or the Crystallography Open Database and relaxing it with the learned potential PET-OMat"}, "ground_state": {"method": "r²SCAN", "program": "our DFT code", "energy_above_hull_meV_per_atom": 35, "magnetic_order": "none"}, "notes_on_the_results": {"notes": ["The highest energy at which Cs 5p holds most of the states is −4.53 eV, and the next band begins 0.30 eV above that.", "The rest of the states lies in shells that aren't named, such as most elements' outer s, or in no orbital, as between the atoms. At the conduction-band bottom it is so large that the named shells are a poor description. Most metals' empty p shells aren't projected on, so their neighbours' counts and shares take in part of that weight."]}, "run_times": {"this_property": ["Our DFT code, r²SCAN single point with density of states (12 atoms, 108 k-points, 1,372-point k-mesh for the density of states): 34 s on 16 vCPUs (Intel Xeon)."]}}